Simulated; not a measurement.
{"formula": "FeRh5Zn4", "space_group": "P4/mmm", "property": "relaxed structure and formation energy", "method": {"name": "r²SCAN", "program": "dft", "known_error": "On magnetic metals in our tests, it missed measured formation enthalpies by 0.08 eV per atom and volumes by 2% on average. Its competing phases and elements may have used any of our builds. Put on one zero, their energies agreed within 0.13 meV per atom in nine of ten, but about one magnetic run in fifty ended in another state."}, "notes": ["A learned potential took the relaxation's first steps, and DFT finished it. No distortion of lower symmetry was looked for, except any that an order of spins or orbitals brings, so the crystal may be unstable against one.", "The hull is built from a list of measured and predicted phases of these elements, in the same method. Most of those were relaxed by a learned potential and then loosely by DFT, which in a few left the potential's cell as it was.", "In our tests the cohesive energies of 22 transition metals missed by 0.4 eV per atom on average, and a compound carries its elements' errors in proportion.", "The states at the Fermi level are averaged over about 0.1 eV.", "A label such as Rh1 counts that element's sites, in the structure's order.", "The formation energy is relative to ferromagnetic bcc Fe, fcc Rh and hcp Zn.", "Our list of phases has no other structure of this formula, so none was compared.", "r²SCAN puts the magnetic metals Cr, Fe and Co too low in energy beside many of their compounds, so one that has been made can seem unstable, most of all where that element is among its competing phases. In our tests, the formation energies of CoSb, Co₂P, Zr₂Co, HfCo₂, FeGe, FeSi and Cr₃Si lay about 0.1 to 0.2 eV per atom above measured ones, but those of Pt's alloys with Cr or Fe (CrPt₃, FePt, FePt₃ and Fe₃Pt) lay about as far below.", "r²SCAN can give a metal moments that are too large, or that the real one lacks, and can choose the wrong order."], "structure": {"cell": {"a": 2.994, "c": 14.848}, "sites": [["Fe", "1a", 0, 0, 0], ["Rh", "1d", 0.5, 0.5, 0.5], ["Rh", "2h", 0.5, 0.5, 0.0979], ["Rh", "2h", 0.5, 0.5, 0.2992], ["Zn", "2g", 0, 0, 0.2007], ["Zn", "2g", 0, 0, 0.4]], "relaxed_in": "r²SCAN", "before_relaxation": {"source": "a calculated one from the Alexandria database", "space_group": "P4/mmm", "cell": {"a": 3.031, "c": 14.99}, "sites": [["Fe", "1a", 0, 0, 0], ["Rh", "1d", 0.5, 0.5, 0.5], ["Rh", "2h", 0.5, 0.5, 0.0971], ["Rh", "2h", 0.5, 0.5, 0.2988], ["Zn", "2g", 0, 0, 0.2], ["Zn", "2g", 0, 0, 0.3998]]}}, "values": {"formation_energy_eV_per_atom": -0.42, "energy_above_hull_meV_per_atom": 1, "cohesive_energy_eV_per_atom": 4.2, "band_gap_eV": 0.0, "states_at_fermi_level_per_eV_per_atom": 0.36, "unenhanced_sommerfeld_coefficient_mJ_per_K2_per_mol_of_atoms": 0.86, "density_g_per_cm3": 10.38, "volume_Å3_per_atom": 13.31, "magnetic_order": "ferromagnetic", "kind_of_order_is_decided_in_this_method": true, "net_moment_μB_per_formula_unit": 4.71, "dimensions_of_bonding": 3, "is_polar": false, "nearest_neighbours_Å": {"Fe–Rh": 2.57, "Rh–Zn": 2.57}, "neighbours": {"Fe": "8 Rh at 2.57 Å, 2 Zn at 2.98 Å and 4 Fe at 2.99 Å", "Rh1": "8 Zn at 2.59 Å and 6 Rh (2 at 2.98 and 4 at 2.99 Å)", "Rh2": "4 Fe at 2.57 Å, 4 Zn at 2.61 Å and 6 Rh (1 at 2.91 and 5 at 2.99 Å)", "Rh3": "8 Zn (4 at 2.57 and 4 at 2.59 Å) and 6 Rh (1 at 2.98 and 5 at 2.99 Å)", "Zn1": "8 Rh (4 at 2.57 and 4 at 2.61 Å), 5 Zn (1 at 2.96 and 4 at 2.99 Å) and 1 Fe at 2.98 Å", "Zn2": "8 Rh at 2.59 Å and 6 Zn (1 at 2.96, 1 at 2.97 and 4 at 2.99 Å)"}, "lowest_mixture_of_other_formulas": [{"formula": "RhZn", "space_group": "Pm-3m", "share_of_atoms": 0.6, "formation_energy_eV_per_atom": -0.436, "structure_is_from": "the Materials Project"}, {"formula": "FeRh2Zn", "space_group": "Fm-3m", "share_of_atoms": 0.4, "formation_energy_eV_per_atom": -0.398, "structure_is_from": "the Materials Project"}], "energy_above_that_mixture_meV_per_atom": 1}, "run_times": {"relaxation_and_ground_state": ["The learned potential PET-OMat, first guess at the structure, which DFT may not use (10 atoms): 10 s on 4 vCPUs (AMD EPYC).", "r²SCAN single point, 9 runs (10 atoms): from 7 s (324 k-points, light settings) to 23 s (676 k-points, spin-polarised) on 4 vCPUs (AMD EPYC), summing to 2.3 min.", "r²SCAN single point, 10 runs (spin-polarised): from 12 s (20 atoms, 196 k-points, light settings) to 1.9 min (40 atoms, 288 k-points) on 16 vCPUs (AMD EPYC), summing to 6.0 min.", "r²SCAN relaxation (10 atoms, 288 k-points, spin-polarised, 5 steps): 13 s on 16 vCPUs (AMD EPYC).", "r²SCAN single point with band energies (10 atoms, 1,152 k-points, bands at 169 k-points, spin-polarised): 26 s on 16 vCPUs (AMD EPYC).", "Together these used 1.9 vCPU-hours."]}}